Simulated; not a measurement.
{"formula": "ScNiSb", "space_group": "F-43m", "property": "point defect", "of": {"defect": "Te on Sb's site"}, "method": {"name": "DD-RSH-CAM supercell at one k-point, with the atoms held where r²SCAN left them after a search in PBEsol, and corrected for its size", "program": "VASP 6.6.1, with our DFT code for the band gap and the permittivities, and pydefect 0.10.1 for the correction", "known_error": "Seventeen donors' levels were 0.19 eV from measured ones on average, but the six deeper than 0.1 eV were 0.4 off and the worst 1.7."}, "notes": ["Charges from +1 to −1 were calculated, in a supercell of 48 atoms whose images lie 10.5 Å apart. There, at one mean-value k-point, away from Γ, VASP relaxed ten defect structures with PBEsol, and then, with r²SCAN, the best at each charge that the defect held. A relaxation stops, often at its first step in the second functional, once it is predicted to gain under 4 meV more in the first or 8 meV in the second, and that gain is counted. One that runs out of steps may have up to 50 meV left. The size correction (after Kumagai and Oba) uses a static permittivity of 21.", "Only the nearest neighbours are listed, so longer bonds may be left out."], "caution": "Some of these results are doubtful; see the notes after them.", "values": {"host_band_gap_eV": 0.1}, "structure": {"cell": {"a": 6.077}, "sites": [["Sc", "4a", 0, 0, 0], ["Ni", "4c", 0.25, 0.25, 0.25], ["Sb", "4b", 0.5, 0.5, 0.5]], "relaxed_in": "r²SCAN", "starting_structure": "a calculated one from the Materials Project"}, "ground_state": {"method": "r²SCAN", "program": "our DFT code", "energy_above_hull_meV_per_atom": 0, "magnetic_order": "none"}, "notes_on_the_results": {"notes": ["VASP then ran DD-RSH-CAM on two of the defect's structures and on the perfect cell, with the atoms held. Those are the states that were stable in r²SCAN or might become so, and the hybrid hasn't tested any other charge. The valence-band top is the perfect cell's highest level, moved by r²SCAN's step from its k-point to the true top, and the gap of 0.1 eV is DD-RSH-CAM's by our DFT code. These values leave out spin–orbit coupling, which narrows the ground state's gap by 0.03 eV. DD-RSH-CAM's share of exact exchange falls from 100% at short range to 6% at long range, which is the inverse of the crystal's electronic permittivity, and is half way between at 0.4 Å. Where a band edge is made of d levels whose shell isn't full, DD-RSH-CAM's gap can be far too wide: by 1 to 3 eV in the monoxides from MnO to NiO (Liu et al., 2020, J. Phys.: Condens. Matter 32, 015502). In our tests it is 0.7 eV too wide in TiO₂, whose shell is empty, and in LiCoO₂, whose cobalt has no moment, it is 6.5 eV where HSE06 gives 4.2.", "A carrier that is widely spread in r²SCAN isn't shown to be localised in the hybrid. In so small a cell its exchange with itself and the size correction then make its level too deep, so that isn't settled.", "As the Fermi level rises through the gap, the defect's charge goes from +1 to 0. (+1/0) isn't settled, and came out 0.07 eV above the valence-band top and 0.03 eV below the conduction-band bottom. No negative state was found to be stable in the gap.", "Counting from the valence-band top, the study from r²SCAN's energies, in HSE06's gap of 0.4 eV, has (+1/0) shallow, about 0.025 eV from the conduction-band bottom by a hydrogen-like model.", "At a charge of +1, it has 4 Ni at 2.62 Å and 6 Sc at 3.07 Å, where Sb had 4 Ni at 2.63 Å and 6 Sc at 3.04 Å. At a charge of 0, with one unpaired electron, it has 4 Ni at 2.62 Å and 6 Sc at 3.07 Å, where Sb had 4 Ni at 2.63 Å and 6 Sc at 3.04 Å.", "At a charge of −1 the extra electrons spread widely from each of the search's usual starting structures that settled in PBEsol, whose conduction band lies too low. So four distorted starting structures were relaxed again at a k-point where that band lies 0.49 eV higher. None gave a settled structure with those electrons localised in the gap. A DX centre isn't ruled out.", "The remaining notes are on the crystal's structure and ground state.", "Without spin–orbit coupling, a narrow gap in r²SCAN of a compound of Sb, Te, Hg or Tl can be too wide as well as too narrow."]}, "run_times": {"this_property": ["Our DFT code, r²SCAN DFPT permittivity and Born charges with their ground state (3 atoms, 7×7×7 k-mesh, further k-points of its own for the field's response): 12 s on 4 vCPUs (AMD EPYC).", "Our DFT code, RPA@r²SCAN dielectric matrix at one q-point with its ground state (3 atoms, 2×2×2 k-mesh, 504 empty bands, 150 eV screening cutoff): 3 s on 4 vCPUs (AMD EPYC).", "Our DFT code, DD-RSH-CAM single point (3 atoms, 7×7×7 k-mesh): 11 s on 16 vCPUs (AMD EPYC).", "Our DFT code, DD-RSH-CAM's screened stand-in single point with band energies (3 atoms, 7×7×7 k-mesh, bands at 2 k-points): 49 s on 16 vCPUs (AMD EPYC).", "Our DFT code, r²SCAN single point (3 atoms, 6×6×6 k-mesh): 3 s on 4 vCPUs (Intel Xeon Platinum 8488C).", "Our DFT code, HSE06 single point with band energies (3 atoms, 7×7×7 k-mesh, bands at 2 k-points): 16 s on 16 vCPUs (AMD EPYC).", "Our DFT code, r²SCAN single point with band energies (3 atoms, 7×7×7 k-mesh, bands at 4 k-points): 9 s on 4 vCPUs (AMD EPYC).", "Our DFT code, r²SCAN DFPT Γ-point phonons, permittivity and Born charges with their ground state (3 atoms, 7×7×7 k-mesh, further k-points of its own for the field's response): 14 s on 4 vCPUs (AMD EPYC).", "pydefect, finite-size charge corrections, 10 runs: 1 to 3 s each on 4 vCPUs, summing to 19 s.", "Its runs, timed or not, include those on the perfect crystal, and the semilocal search for the defect's structures."]}}